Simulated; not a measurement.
{"material": "CaSi on α-Ga₂O₃(0001)", "family": "contacts to zinc oxide and gallium oxide", "design": {"semiconductor": "alpha-Ga2O3", "face": "(0001)", "contact": "CaSi"}, "name": "CaSi on α-Ga₂O₃(0001)", "semiconductor": "alpha-Ga2O3", "semiconductor_face": "(0001)", "contact": "CaSi", "contact_structure": "CrB type", "contact_space_group": "Cmcm", "spin": "none, so any magnetic order is left out", "terminating_element": null, "segregated_element": null, "method": "Periodic cells of alternating semiconductor and contact, each with two interfaces and its own orientation of the contact, which takes the strain. The learned potential PET-MAD chose each cell's endings and arrangement. Our DFT code then relaxed all but the semiconductor's middle in r²SCAN (PAW, 480 eV). A barrier joins r²SCAN's Fermi level to the bulk's HSE06 band edges through the electrostatic potential in that middle, with spin–orbit coupling in the valence edge. It and the interface energy are means of the cell's two interfaces. The interface energy is against the bulk semiconductor and the strained contact, whose strain energy is the learned potential's, at the chemical potentials given, which are in the middle of any range that is left free, and against the pure element for any added atoms. That with no reservoir has each cell at the potentials that favour it least, of those that the two crystals allow. A relaxation has settled once its forces are under 0.12 eV/Å and the next step promises under 0.03 eV, or once they are under 0.35 eV/Å and two steps have gained under 0.03 eV.", "check_against_measurements": {"summary": "This method failed its comparison with measurements on such contacts. Against published electron barriers of 28 contacts on ZnO and β-Ga₂O₃, it was 0.57 eV off (root mean square), and 0.28 eV too low on average. The difference between two contacts was 0.75 eV off, which is worse than the 0.25 eV of predicting none, as it makes barriers vary with the metal far more than measured ones do. Compounds and interface energies are unchecked. That comparison came before the search was made to favour stoichiometric faces, and a rerun of most of its cases was still worse than predicting none. The calculated gaps of ZnO and β-Ga₂O₃ are only 2.50 and 4.19 eV, against a measured 3.35 (as quoted in Allen's thesis, University of Canterbury, 2008) and 4.88 (as quoted by Mock et al., Physical Review B 96, 245205, 2017), so hole barriers are probably too low. So these values are this method's, and aren't known to be a real contact's.", "properties": {}}, "notes": ["every interface is clean and at 0 K; the search lets the outer 3 to 4 Å of each crystal mix, which for a reactive metal can take up most or all of the contact, as that may be only 11 Å thick", "the search is short and can miss the lowest arrangement, and the barriers have no image lowering or band bending", "the k-mesh is shifted to leave out the zone's centre, so states at a band's very edge aren't sampled; a negative barrier means that the Fermi level lies in the band, and its size is rough", "VASP supplied the band edges' small steps from the k-mesh to the true extrema, and the spin–orbit shift", "in choosing the cells, any more or less O than a stoichiometric face has was priced at whichever end of the semiconductor's range of chemical potentials favours it least"], "caution": "Some of these results are doubtful; see the notes after them.", "electron_barrier_eV": -0.03, "hole_barrier_eV": 4.65, "hse06_band_gap_eV": 4.62, "interface_energy_J_per_m2": -3.28, "interface_energy_with_no_reservoir_J_per_m2": -1.22, "values_are": "means over the cells", "cells_without_a_result": 0, "barrier_standard_error_eV": 0.27, "barrier_standard_error_is": "from the 0.27 eV by which such a contact's cells usually scatter", "chemical_potentials_against_the_elements_eV": {"Ga": -2.59, "O": -1.72, "Ca": -0.61, "Si": -0.61}, "cells": [{"contact_face": "(010)", "contact_strains_percent": [-4.2, -5.1], "area_angstrom2": 64.5, "formula": "Ca25Ga55O90Si19", "electron_barrier_eV": -0.03, "hole_barrier_eV": 4.65, "interface_energy_J_per_m2": -3.28, "rough_electron_barriers_at_the_semiconductors_upper_and_lower_faces_from_the_field_in_its_middle_eV": [-0.08, 0.03], "depth_of_the_deepest_atom_whose_bonding_differs_from_the_bulks_angstrom": 3.8, "k_mesh": [4, 4, 1], "largest_force_eV_per_angstrom": 0.116, "relaxation_settled": true, "thickest_mixed_layer_angstrom": 2.5, "contact_atoms": 44, "contact_atoms_over_3.6_angstrom_from_the_semiconductors": 21, "structure_from_the_learned_potential": {"lattice_angstrom": [[0.0, 8.633, 0.0], [-7.476, -4.317, 0.0], [1.207, -2.29, 38.154]], "species": ["Ca", "Ca", "Ca", "Ca", "Ga", "O", "O", "O", "Ca", "Ca", "Si", "Si", "Ca", "O", "Ca", "O", "O", "O", "O", "O", "Ga", "Ga", "Ga", "Ga", "Ga", "Ga", "O", "O", "O", "O", "O", "O", "O", "O", "O", "Ga", "Ga", "Ga", "Ga", "Ga", "Ga", "O", "O", "O", "O", "O", "O", "O", "O", "O", "Ga", "Ga", "Ga", "Ga", "Ga", "Ga", "O", "O", "O", "O", "O", "O", "O", "O", "O", "Ga", "Ga", "Ga", "Ga", "Ga", "Ga", "O", "O", "O", "O", "O", "O", "O", "O", "O", "Ga", "Ga", "Ga", "Ga", "Ga", "Ga", "O", "O", "O", "O", "O", "O", "O", "O", "O", "Ga", "Ga", "Ga", "Ga", "Ga", "Ga", "O", "O", "O", "O", "O", "O", "O", "O", "O", "Ga", "Ga", "Ga", "Ga", "Ga", "Ga", "O", "O", "O", "O", "O", "O", "O", "O", "O", "Ga", "Ga", "Ga", "Ga", "Ga", "Ga", "O", "O", "O", "O", "O", "O", "O", "O", "O", "Ga", "Ga", "Ga", "Ga", "Ga", "O", "O", "Ga", "O", "Ca", "Ca", "Ca", "Ca", "O", "Ca", "O", "O", "O", "O", "O", "Si", "Ca", "Ca", "Ca", "Ca", "Si", "Si", "Si", "Si", "Si", "Si", "Si", "Si", "Ca", "Ca", "Ca", "Ca", "Ca", "Ca", "Ca", "Ca", "Si", "Si", "Si", "Si", "Si", "Si", "Si", "Si"], "cartesian_positions_angstrom": [[-0.482, 1.937, -15.928], [-4.156, 1.824, -15.688], [-0.578, 6.219, -15.669], [-4.169, -2.46, -15.572], [-6.162, -0.061, -14.377], [-0.896, 2.576, -13.773], [-0.94, 7.045, -13.558], [-3.902, 1.618, -13.489], [-1.801, 0.513, -13.231], [-6.1, 3.043, -13.006], [-6.982, -1.904, -12.874], [-2.197, 6.353, -12.73], [-2.692, 3.48, -12.674], [-6.909, -3.51, -12.721], [-4.813, 0.041, -11.794], [-2.65, -1.009, -11.652], [-1.58, 5.305, -11.604], [-4.515, 3.755, -11.367], [-7.152, -1.121, -11.418], [-6.159, 1.773, -11.203], [-4.824, 5.58, -11.096], [-0.22, 5.637, -10.358], [-2.482, 1.612, -10.388], [-5.16, 2.871, -9.792], [-2.633, -1.427, -9.76], [-7.367, -1.525, -9.609], [-0.84, 7.12, -9.281], [-3.444, 0.158, -9.26], [-3.446, 5.686, -9.12], [-0.995, 1.412, -9.067], [-5.895, 4.437, -9.069], [-0.79, 4.355, -9.076], [-3.336, 2.732, -8.964], [-5.694, -1.475, -8.951], [-6.029, 1.454, -8.768], [-0.056, 8.578, -8.163], [-2.525, 4.328, -8.16], [-4.987, 0.027, -8.051], [-5.025, -2.888, -7.74], [-2.522, 1.502, -7.515], [-7.416, 1.404, -7.411], [-1.59, -0.025, -6.897], [-1.72, 5.648, -6.822], [-6.753, -3.01, -6.799], [-4.212, -1.334, -6.805], [-4.027, 4.337, -6.811], [-1.715, 3.035, -6.786], [-6.76, 3.037, -6.725], [-4.22, 1.316, -6.717], [-6.498, -0.037, -6.655], [0.006, 2.833, -5.88], [-2.518, -1.443, -5.92], [-4.977, 2.916, -5.897], [-4.991, -0.009, -5.251], [-7.46, -4.323, -5.305], [-2.489, 4.324, -5.305], [-3.242, -0.128, -4.517], [-0.778, 1.548, -4.54], [-3.461, 2.878, -4.528], [-5.728, 4.194, -4.515], [-3.252, 5.886, -4.529], [-5.966, -1.459, -4.489], [-0.76, 4.187, -4.509], [-5.746, 1.582, -4.508], [-0.987, 7.191, -4.539], [-2.492, 1.439, -3.657], [-4.984, -2.878, -3.657], [0.0, 5.755, -3.657], [0.0, 2.878, -3.064], [-2.492, -1.439, -3.064], [-4.984, 2.878, -3.064], [-6.72, 0.128, -2.24], [-1.736, 2.75, -2.24], [-6.498, -2.878, -2.24], [-1.736, 0.128, -2.24], [-4.228, -1.567, -2.24], [-1.513, 5.755, -2.24], [-4.228, 4.445, -2.24], [-6.72, 2.75, -2.24], [-4.005, 1.439, -2.24], [-4.984, 0.0, -1.417], [-7.476, -4.316, -1.417], [-2.492, 4.316, -1.417], [-2.492, 1.439, -0.823], [-4.984, 5.755, -0.823], [-7.476, 1.439, -0.823], [-0.757, 1.311, 0.0], [-5.741, -1.311, 0.0], [-0.979, 4.316, 0.0], [-3.249, 5.627, 0.0], [-0.757, 7.322, 0.0], [-3.471, 0.0, 0.0], [-5.741, 1.311, 0.0], [-3.249, 3.006, 0.0], [-5.963, 4.316, 0.0], [0.0, 2.878, 0.823], [-2.492, -1.439, 0.823], [-4.984, 2.878, 0.823], [-4.984, 0.0, 1.417], [-7.476, -4.316, 1.417], [-2.492, 4.316, 1.417], [-4.228, 1.567, 2.24], [-6.72, -0.128, 2.24], [-4.005, -1.439, 2.24], [-6.72, -2.75, 2.24], [-1.736, -0.128, 2.24], [-6.498, 2.878, 2.24], [-1.736, 5.884, 2.24], [-4.228, 4.188, 2.24], [-1.513, 2.878, 2.24], [-2.492, 1.439, 3.064], [-4.984, -2.878, 3.064], [0.0, 5.755, 3.064], [0.0, 2.878, 3.657], [-2.492, -1.439, 3.657], [-4.984, 2.878, 3.657], [-5.728, -1.593, 4.51], [-3.293, 0.13, 4.515], [-5.943, 1.44, 4.463], [-0.766, 7.055, 4.474], [-5.73, 4.427, 4.562], [-0.957, 1.452, 4.534], [-3.261, 2.74, 4.586], [-0.749, 4.415, 4.499], [-3.457, 5.758, 4.534], [-5.02, -0.005, 5.204], [-7.491, -4.322, 5.483], [-2.474, 4.317, 5.325], [-2.512, 1.425, 5.926], [-4.91, -2.861, 5.909], [-0.012, 5.732, 5.807], [-1.584, 0.012, 6.656], [-6.835, 2.897, 6.69], [-6.395, 0.017, 6.647], [-1.675, 5.526, 6.734], [-3.976, 4.311, 6.816], [-1.642, 2.948, 6.826], [-6.527, -3.04, 6.888], [-4.095, -1.42, 6.968], [-4.202, 1.379, 6.998], [-5.158, 2.973, 7.341], [-7.344, -1.478, 7.367], [-2.16, 7.158, 7.679], [-4.892, -0.137, 8.092], [-2.439, 4.282, 8.214], [-6.413, -1.0, 8.988], [-5.552, 3.254, 9.126], [-1.56, 0.67, 9.332], [-3.801, 0.141, 9.581], [-5.841, -3.203, 9.68], [-7.361, 2.413, 10.198], [-4.031, 2.246, 10.366], [-3.013, -1.553, 10.878], [-1.204, -0.329, 11.027], [-7.036, -0.447, 11.225], [-3.986, 4.864, 11.485], [-5.832, 1.489, 11.543], [-2.187, 2.793, 11.661], [-1.439, 5.348, 11.677], [-6.472, -2.463, 11.667], [-2.619, 4.273, 12.157], [-0.922, 1.171, 12.68], [-5.093, -2.746, 13.367], [-4.977, 1.68, 13.564], [-0.973, 6.102, 13.764], [-3.036, -0.509, 14.456], [-2.924, 3.895, 14.56], [-6.78, -0.5, 14.587], [-6.742, 3.87, 14.643], [-4.833, 3.942, 15.974], [-4.866, -0.444, 15.968], [-1.177, -0.451, 16.009], [-1.127, 3.956, 16.049], [-6.696, 1.74, 16.819], [-6.774, -2.583, 16.748], [-3.019, 6.072, 16.807], [-2.98, 1.725, 16.682], [-4.849, 3.882, 19.184], [-4.864, -0.407, 19.204], [-1.143, -0.41, 19.197], [-1.142, 3.904, 19.22], [-6.716, 1.738, 20.013], [-6.753, -2.559, 19.952], [-2.974, 6.057, 19.967], [-3.03, 1.743, 19.972], [-4.844, 1.722, 21.519], [-4.848, -2.633, 21.381], [-1.133, 6.076, 21.445], [-1.17, 1.759, 21.408]]}, "structure_relaxed_in_r2scan": {"lattice_angstrom": [[0.0, 8.633, 0.0], [-7.476, -4.317, 0.0], [1.231, -2.379, 38.174]], "species": ["Ca", "Ca", "Ca", "Ca", "Ga", "O", "O", "O", "Ca", "Ca", "Si", "Si", "Ca", "O", "Ca", "O", "O", "O", "O", "O", "Ga", "Ga", "Ga", "Ga", "Ga", "Ga", "O", "O", "O", "O", "O", "O", "O", "O", "O", "Ga", "Ga", "Ga", "Ga", "Ga", "Ga", "O", "O", "O", "O", "O", "O", "O", "O", "O", "Ga", "Ga", "Ga", "Ga", "Ga", "Ga", "O", "O", "O", "O", "O", "O", "O", "O", "O", "Ga", "Ga", "Ga", "Ga", "Ga", "Ga", "O", "O", "O", "O", "O", "O", "O", "O", "O", "Ga", "Ga", "Ga", "Ga", "Ga", "Ga", "O", "O", "O", "O", "O", "O", "O", "O", "O", "Ga", "Ga", "Ga", "Ga", "Ga", "Ga", "O", "O", "O", "O", "O", "O", "O", "O", "O", "Ga", "Ga", "Ga", "Ga", "Ga", "Ga", "O", "O", "O", "O", "O", "O", "O", "O", "O", "Ga", "Ga", "Ga", "Ga", "Ga", "Ga", "O", "O", "O", "O", "O", "O", "O", "O", "O", "Ga", "Ga", "Ga", "Ga", "Ga", "O", "O", "Ga", "O", "Ca", "Ca", "Ca", "Ca", "O", "Ca", "O", "O", "O", "O", "O", "Si", "Ca", "Ca", "Ca", "Ca", "Si", "Si", "Si", "Si", "Si", "Si", "Si", "Si", "Ca", "Ca", "Ca", "Ca", "Ca", "Ca", "Ca", "Ca", "Si", "Si", "Si", "Si", "Si", "Si", "Si", "Si"], "cartesian_positions_angstrom": [[-0.52, 2.034, -15.917], [-4.287, 1.88, -15.705], [-0.602, 6.208, -15.638], [-4.254, -2.413, -15.591], [-6.044, -0.14, -14.479], [-0.969, 2.215, -13.653], [-0.879, 7.125, -13.524], [-3.908, 1.948, -13.49], [-2.196, 0.427, -13.574], [-6.013, 3.088, -13.054], [-6.975, -1.857, -12.976], [-2.113, 6.414, -12.673], [-2.569, 3.509, -12.612], [-6.366, -3.345, -12.656], [-4.859, 0.18, -11.948], [-2.576, -0.881, -11.657], [-1.537, 5.421, -11.474], [-4.417, 3.86, -11.328], [-7.178, -1.098, -11.473], [-6.112, 1.889, -11.164], [-4.784, 5.691, -11.442], [-0.144, 5.714, -10.273], [-2.489, 1.536, -10.37], [-5.101, 2.964, -9.821], [-2.717, -1.496, -9.842], [-7.362, -1.524, -9.672], [-0.9, 7.117, -9.202], [-3.388, 0.133, -9.152], [-3.425, 5.706, -8.94], [-0.983, 1.416, -9.059], [-5.905, 4.405, -8.969], [-0.751, 4.359, -9.03], [-3.324, 2.734, -8.93], [-5.739, -1.482, -8.891], [-6.028, 1.467, -8.753], [-0.088, 8.562, -8.162], [-2.5, 4.31, -8.145], [-4.998, 0.019, -8.06], [-5.023, -2.91, -7.759], [-2.541, 1.477, -7.537], [-7.422, 1.393, -7.414], [-1.579, -0.011, -6.828], [-1.702, 5.623, -6.74], [-6.749, -3.027, -6.742], [-4.238, -1.324, -6.737], [-4.019, 4.328, -6.739], [-1.726, 3.008, -6.751], [-6.774, 3.009, -6.676], [-4.227, 1.305, -6.686], [-6.507, -0.03, -6.618], [0.003, 2.827, -5.888], [-2.523, -1.451, -5.924], [-4.986, 2.906, -5.904], [-4.988, -0.021, -5.267], [-7.463, -4.32, -5.312], [-2.5, 4.317, -5.308], [-3.246, -0.132, -4.48], [-0.77, 1.55, -4.499], [-3.466, 2.877, -4.486], [-5.736, 4.185, -4.476], [-3.247, 5.884, -4.49], [-5.97, -1.455, -4.454], [-0.772, 4.18, -4.472], [-5.739, 1.57, -4.473], [-0.99, 7.199, -4.498], [-2.492, 1.439, -3.657], [-4.984, -2.878, -3.657], [0.0, 5.755, -3.657], [0.0, 2.878, -3.064], [-2.492, -1.439, -3.064], [-4.984, 2.878, -3.064], [-6.72, 0.128, -2.24], [-1.736, 2.75, -2.24], [-6.498, -2.878, -2.24], [-1.736, 0.128, -2.24], [-4.228, -1.567, -2.24], [-1.513, 5.755, -2.24], [-4.228, 4.445, -2.24], [-6.72, 2.75, -2.24], [-4.005, 1.439, -2.24], [-4.984, 0.0, -1.417], [-7.476, -4.316, -1.417], [-2.492, 4.316, -1.417], [-2.492, 1.439, -0.823], [-4.984, 5.755, -0.823], [-7.476, 1.439, -0.823], [-0.757, 1.311, 0.0], [-5.741, -1.311, 0.0], [-0.979, 4.316, 0.0], [-3.249, 5.627, 0.0], [-0.757, 7.322, 0.0], [-3.471, 0.0, 0.0], [-5.741, 1.311, 0.0], [-3.249, 3.006, 0.0], [-5.963, 4.316, 0.0], [0.0, 2.878, 0.823], [-2.492, -1.439, 0.823], [-4.984, 2.878, 0.823], [-4.984, 0.0, 1.417], [-7.476, -4.316, 1.417], [-2.492, 4.316, 1.417], [-4.228, 1.567, 2.24], [-6.72, -0.128, 2.24], [-4.005, -1.439, 2.24], [-6.72, -2.75, 2.24], [-1.736, -0.128, 2.24], [-6.498, 2.878, 2.24], [-1.736, 5.884, 2.24], [-4.228, 4.188, 2.24], [-1.513, 2.878, 2.24], [-2.492, 1.439, 3.064], [-4.984, -2.878, 3.064], [0.0, 5.755, 3.064], [0.0, 2.878, 3.657], [-2.492, -1.439, 3.657], [-4.984, 2.878, 3.657], [-5.719, -1.567, 4.482], [-3.294, 0.142, 4.468], [-5.932, 1.418, 4.45], [-0.754, 7.053, 4.442], [-5.727, 4.438, 4.511], [-0.964, 1.456, 4.487], [-3.257, 2.757, 4.553], [-0.755, 4.423, 4.472], [-3.458, 5.757, 4.51], [-4.992, -0.005, 5.279], [-7.48, -4.31, 5.467], [-2.469, 4.324, 5.335], [-2.51, 1.445, 5.906], [-4.918, -2.846, 5.892], [0.007, 5.723, 5.81], [-1.585, 0.011, 6.574], [-6.805, 2.912, 6.642], [-6.444, 0.005, 6.681], [-1.676, 5.563, 6.707], [-3.985, 4.336, 6.804], [-1.658, 2.965, 6.798], [-6.557, -3.027, 6.789], [-4.118, -1.344, 6.862], [-4.236, 1.372, 6.908], [-5.152, 2.981, 7.358], [-7.369, -1.523, 7.444], [-2.144, 7.215, 7.655], [-4.894, -0.14, 8.107], [-2.404, 4.344, 8.208], [-6.326, -1.08, 8.999], [-5.551, 3.217, 9.133], [-1.566, 0.666, 9.319], [-3.752, 0.219, 9.529], [-5.749, -3.24, 9.819], [-7.375, 2.464, 10.34], [-4.037, 2.263, 10.448], [-3.072, -1.391, 11.058], [-1.244, -0.206, 11.022], [-7.112, -0.48, 11.225], [-3.983, 4.88, 11.413], [-5.819, 1.43, 11.525], [-2.055, 2.912, 11.538], [-1.455, 5.471, 11.695], [-6.474, -2.463, 11.699], [-2.604, 4.333, 12.106], [-0.964, 1.26, 12.779], [-5.121, -2.784, 13.419], [-5.079, 1.612, 13.607], [-1.063, 6.05, 13.855], [-3.112, -0.55, 14.4], [-2.997, 3.758, 14.473], [-6.856, -0.561, 14.581], [-6.807, 3.831, 14.644], [-4.89, 3.894, 15.948], [-4.933, -0.498, 15.928], [-1.251, -0.482, 15.98], [-1.218, 3.876, 16.019], [-6.778, 1.689, 16.817], [-6.842, -2.635, 16.744], [-3.08, 6.017, 16.784], [-3.053, 1.659, 16.695], [-4.899, 3.83, 19.164], [-4.919, -0.449, 19.208], [-1.2, -0.467, 19.189], [-1.196, 3.859, 19.217], [-6.777, 1.698, 19.995], [-6.808, -2.622, 19.887], [-3.022, 6.015, 19.975], [-3.073, 1.695, 19.958], [-4.906, 1.684, 21.473], [-4.924, -2.639, 21.317], [-1.176, 6.021, 21.46], [-1.192, 1.722, 21.373]]}}], "notes_on_the_results": {"notes": ["in cell 1 one or more of the contact's atoms have at least four O neighbours, as in their oxide, which the mixed layer's thickness can miss; the barrier is that of this reacted interface", "in cell 1 the two interfaces together hold much more O than the semiconductor's formula gives, as the search could add and remove atoms; a real contact with less O to draw on could have another barrier", "at electron barriers under 0.27 eV the Fermi level is inside r²SCAN's own conduction band, whose electrons may hold the barrier up", "in its cell the two crystals have mixed, so the interface isn't abrupt: the barrier there is that of the mixed layer found, and not of the contact's own crystal and face, and the interface energy includes the heat of that reaction, as far as this thin cell and short search let it go", "the search could add or remove atoms at the chemical potentials given, as if from a reservoir, and the interface energy includes what that gained; had the two crystals been their only source, with pure elements left over, the same cells would give −1.22 J/m², or less if those elements reacted in turn"]}, "run_times": ["structure search with the learned potential PET-MAD (189 atoms): 715 s on 16 vCPUs (Intel Xeon).", "r²SCAN relaxation in our DFT code (189 atoms): 252 s on 16 vCPUs (AMD EPYC).", "r²SCAN single point in our DFT code (189 atoms): 719 s on 16 vCPUs (AMD EPYC)."]}